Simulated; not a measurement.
{"material": "amorphous Sb₃₉As₂₂Te₃₉", "family": "selector and phase-change alloys", "design": {"base": "Te", "second": "As", "second_percent": 22, "third": "Sb", "third_percent": 39, "fourth": null, "fourth_percent": 0}, "nominal_atomic_percent": {"As": 22.0, "Sb": 39.0, "Te": 39.0}, "method": "One cell of this glass, which learned potentials quenched from the melt and DFT then relaxed. One cell's values scatter about the glass's. The melts were cooled under a load, which was chosen to bring six trial glasses near their measured densities. So fast a quench leaves more disorder than a real glass has, and the composition may really crystallise or unmix. VASP then calculated the cells in r²SCAN+rVV10 at one k-point, without spin. A cell counts as relaxed if no force is over 0.15 eV/Å. A learned potential proposes how the ions follow a strain or a field, and directions in which it slides are pinned. That can leave one cell's modulus a fifth too high. The moduli are Voigt's averages, an upper bound. Neighbours are counted within 0.4 Å of the sum of their covalent radii but not across four-membered rings, and their means are over the atoms. The mean bond length averages each kind of bond's median. The formation energy is from the elements' crystals and molecules, whose runs had their own cutoff and k-meshes, with no correction. The electrons' responses are plain r²SCAN's. The spectrum is of independent electrons on a finer mesh, with the empty bands raised by HSE06's shift. Tauc's line is fitted where α is 100,000 to 400,000 per cm. The index is at 1550 nm, from that spectrum alone. The index leaves out the defects' absorption, below the Tauc gap or under 0.25 eV in r²SCAN. A nearly gapless cell's index can be a fifth from the others'.", "check_against_measurements": {"summary": "Against measurements on chalcogenide films and glasses, this method's mean error, and its root-mean-square error in a change, were: density 3% low and 4% (32 cases, and 1 with no value); Young's modulus 14% low and 20% (32 cases); index 7% high and 11% (18 cases); dielectric constant κ 4% high and 24% (8 cases, and 2 with no value); Tauc gap 22% low and 29% (27 cases). Over amorphous materials of all sorts, they were 1% high and 2% for 50 bond lengths, and 1% high and 13% for 53 coordination numbers. Between like materials the Tauc gap did no better than predicting no change. There were too few cases to judge dielectric constant κ. No formation energy or thermal conductivity was compared.", "properties": {"density": {"bar": "met", "least_change_taken_as_resolved": "10%"}, "Young's modulus": {"bar": "missed, with an error in a change of 20%, against a bar of 13% and 44% for predicting no change", "least_change_taken_as_resolved": "22%"}, "refractive index": {"bar": "missed, with an error in a change of 11%, against a bar of 3.5% and 22% for predicting no change", "least_change_taken_as_resolved": "13%"}, "mean bond length": {"bar": "missed, with an error in a change of 2.7% among films, against a bar of 2% and 22% for predicting no change", "least_change_taken_as_resolved": "4%"}, "mean coordination number": {"bar": "missed, with an error in a change of 13% (15% among films), against a bar of 10% and 69% for predicting no change", "least_change_taken_as_resolved": "17%"}}, "failed": {"Tauc gap, between like materials": "an error in a change of 29%, against a bar of 9% and 24% for predicting no change"}}, "atoms_in_the_cell": {"As": 22, "Sb": 40, "Te": 40}, "density_g_per_cm3": 5.754, "youngs_modulus_gpa": 20.278, "mean_coordination": 2.686, "mean_bond_length_angstrom": 2.792, "formation_energy_ev_per_atom": 0.066, "bulk_modulus_gpa": 18.087, "shear_modulus_gpa": 7.721, "failures": [], "structure_from_the_learned_potential": {"cubic_cell_side_angstrom": 14.695, "positions_angstrom": {"As": [[10.544, 6.615, 9.272], [8.405, 10.695, 6.697], [10.544, 4.801, 7.597], [7.254, 12.424, 1.107], [8.353, 14.295, 14.48], [9.157, 14.039, 9.507], [7.336, 14.064, 6.557], [1.332, 2.365, 1.49], [6.758, 14.134, 9.025], [10.646, 13.493, 13.989], [9.556, 1.649, 8.731], [0.644, 0.639, 9.365], [2.472, 14.381, 10.741], [12.701, 3.661, 2.014], [8.358, 9.956, 8.998], [2.921, 12.792, 8.859], [3.625, 2.745, 2.324], [3.153, 3.299, 11.097], [4.223, 1.289, 10.13], [10.366, 4.435, 2.167], [4.585, 4.519, 0.989], [12.708, 3.738, 8.229]], "Sb": [[4.719, 0.624, 1.044], [3.567, 11.436, 2.413], [13.559, 13.1, 9.837], [6.787, 13.135, 3.748], [13.113, 6.397, 10.092], [12.127, 1.176, 7.999], [9.788, 4.368, 10.969], [10.322, 11.89, 11.804], [2.625, 8.24, 4.691], [1.74, 14.478, 7.041], [0.336, 8.645, 13.454], [4.009, 5.26, 9.356], [0.695, 3.288, 9.993], [13.814, 10.463, 6.762], [5.046, 11.035, 6.344], [14.674, 10.092, 2.577], [8.919, 8.427, 2.831], [13.641, 3.815, 5.692], [14.509, 7.576, 4.699], [3.984, 9.562, 10.795], [6.157, 4.117, 7.698], [13.294, 9.114, 11.172], [7.083, 7.597, 8.528], [8.871, 10.322, 0.551], [10.356, 8.815, 6.627], [4.84, 12.37, 14.599], [5.656, 5.387, 12.09], [13.877, 2.557, 12.406], [13.979, 5.68, 0.609], [13.174, 14.62, 3.313], [3.05, 3.779, 4.916], [1.409, 11.373, 13.142], [9.386, 1.068, 1.802], [11.124, 11.878, 1.42], [6.343, 11.555, 9.736], [3.32, 6.575, 13.613], [6.679, 4.85, 2.627], [8.614, 3.847, 0.182], [1.813, 4.706, 7.473], [9.782, 12.961, 7.075]], "Te": [[12.622, 1.304, 0.81], [0.84, 5.42, 3.126], [5.564, 2.765, 13.839], [11.05, 6.903, 1.602], [5.028, 5.786, 4.815], [7.547, 11.649, 12.282], [11.582, 5.799, 5.365], [9.721, 2.082, 13.037], [2.252, 10.947, 5.493], [11.785, 10.768, 8.747], [13.909, 13.265, 6.374], [4.503, 8.535, 7.743], [8.234, 7.066, 5.701], [2.091, 7.374, 11.101], [11.761, 10.295, 4.595], [13.702, 12.82, 12.65], [6.905, 1.395, 3.146], [4.306, 9.664, 13.748], [11.93, 0.928, 10.977], [5.927, 10.053, 3.856], [1.035, 1.058, 3.826], [10.013, 13.566, 3.537], [2.097, 0.601, 14.348], [12.894, 9.517, 0.479], [1.026, 11.062, 9.477], [7.142, 3.19, 10.171], [6.767, 7.387, 1.338], [2.373, 8.628, 1.864], [12.365, 5.003, 12.616], [5.671, 0.181, 12.019], [6.377, 8.137, 11.412], [8.31, 1.777, 6.405], [4.012, 13.971, 3.763], [0.966, 12.432, 1.164], [0.384, 7.142, 7.54], [4.312, 2.04, 6.832], [1.42, 4.401, 13.838], [8.629, 6.018, 13.01], [10.785, 9.146, 12.466], [11.713, 1.797, 4.914]]}}, "structure_relaxed_by_dft": {"cubic_cell_side_angstrom": 14.969, "positions_angstrom": {"As": [[10.9, 6.694, 9.436], [8.5, 10.884, 6.863], [10.72, 4.954, 7.682], [7.506, 12.455, 1.314], [8.378, 14.272, 14.779], [9.123, 14.311, 9.659], [7.216, 14.542, 6.643], [1.506, 2.449, 1.682], [6.657, 14.233, 9.468], [10.751, 13.75, 14.264], [9.502, 1.682, 8.896], [0.711, 0.496, 9.559], [2.588, 14.531, 10.889], [12.76, 3.847, 2.037], [8.561, 10.156, 9.192], [2.982, 12.901, 8.995], [3.846, 2.715, 2.499], [3.1, 3.135, 11.365], [4.238, 1.245, 10.213], [10.423, 4.678, 2.045], [4.691, 4.41, 0.908], [12.779, 3.71, 8.362]], "Sb": [[4.74, 0.584, 1.095], [3.751, 11.585, 2.611], [13.78, 13.477, 10.194], [6.964, 13.631, 4.077], [13.459, 6.49, 10.254], [12.063, 1.154, 8.195], [10.197, 4.419, 11.143], [10.457, 12.168, 12.036], [2.497, 8.223, 4.777], [1.852, 14.692, 7.259], [0.324, 8.932, 13.576], [4.004, 5.189, 9.775], [0.733, 3.108, 10.065], [14.044, 10.855, 7.121], [5.204, 11.015, 6.448], [0.088, 10.267, 2.426], [9.079, 8.627, 2.786], [13.813, 3.825, 5.862], [14.604, 7.845, 4.653], [4.151, 9.543, 11.078], [6.303, 4.327, 7.939], [13.578, 9.248, 11.248], [7.424, 7.684, 8.656], [9.187, 10.499, 0.544], [10.649, 9.186, 6.791], [5.093, 12.427, 0.105], [5.612, 5.406, 12.354], [14.234, 2.489, 12.491], [14.206, 5.857, 0.792], [13.492, 0.16, 3.304], [3.196, 4.227, 5.084], [1.434, 11.658, 13.284], [9.439, 1.03, 1.592], [11.371, 12.173, 1.413], [6.477, 11.584, 10.082], [3.228, 6.546, 13.792], [6.814, 4.956, 2.507], [8.735, 4.337, 14.874], [1.778, 4.93, 7.542], [9.618, 13.33, 7.168]], "Te": [[12.932, 1.515, 0.827], [0.592, 5.47, 3.304], [5.767, 2.624, 14.239], [11.272, 7.127, 1.582], [5.386, 5.987, 4.748], [7.719, 11.647, 12.597], [11.809, 5.874, 5.446], [9.794, 2.276, 13.342], [2.392, 10.868, 5.73], [11.877, 11.342, 8.863], [14.463, 13.528, 6.245], [4.848, 8.512, 7.832], [8.567, 7.336, 5.921], [2.166, 7.333, 11.228], [12.119, 10.554, 4.782], [13.968, 13.162, 12.982], [7.077, 1.376, 3.144], [4.166, 9.86, 14.029], [12.119, 0.955, 11.146], [6.028, 10.152, 3.917], [1.003, 1.351, 4.055], [10.278, 13.938, 3.425], [2.103, 0.651, 14.766], [13.218, 9.68, 0.363], [0.968, 11.342, 9.723], [7.21, 3.483, 10.442], [7.087, 7.445, 1.16], [2.421, 8.686, 1.954], [12.702, 4.919, 12.662], [5.81, 14.941, 11.948], [6.508, 8.053, 11.729], [8.349, 1.921, 6.502], [4.115, 14.1, 4.054], [1.094, 12.606, 1.062], [0.198, 7.344, 7.479], [4.222, 2.472, 7.093], [1.306, 4.479, 14.214], [9.319, 6.351, 12.981], [11.095, 9.438, 12.568], [11.883, 1.863, 4.943]]}}, "run_times": ["melt and quench on a learned NEP in LAMMPS, and an anneal on PET-MAD-S 1.6, 6 runs (98 to 102 atoms): 702 to 991 s each on 4 vCPUs (Intel Xeon).", "r²SCAN+rVV10 relaxation in VASP, 6 runs (98 to 102 atoms): 728 to 1,580 s each on 16 vCPUs (AMD EPYC, Intel Xeon).", "r²SCAN response to a field in VASP, 3 runs (98 to 102 atoms): 3,484 to 12,832 s each on 16 vCPUs (AMD EPYC).", "r²SCAN+rVV10 elastic constants in VASP, 6 runs (98 to 102 atoms): 745 to 1,494 s each on 16 vCPUs (AMD EPYC, Intel Xeon).", "HSE06 levels in VASP, 4 runs (98 to 102 atoms): 135 to 227 s each on 16 vCPUs (AMD EPYC, Intel Xeon).", "r²SCAN optical spectrum in VASP, 4 runs (98 to 102 atoms): 370 to 698 s each on 16 vCPUs (AMD EPYC, Intel Xeon).", "r²SCAN+rVV10 force constants in VASP (102 atoms): 664 s on 16 vCPUs (AMD EPYC).", "r²SCAN response to a field in VASP, with no result: 92 s on 16 vCPUs (AMD EPYC)."]}